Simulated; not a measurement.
{"formula": "Y3FeCo8", "space_group": "R-3m", "property": "magnetic ground state among collinear orders", "method": {"name": "r²SCAN", "program": "dft", "known_error": "On metals of V to Ni other than oxides and halides in our tests, it told rightly whether a magnet has a net moment or is an antiferromagnet in 82 of 96, made strong magnets' net moments 14% too large on average, and gave moments to 13 of 22 that have no magnetic order. Its competing phases and elements may have used any of our builds. Put on one zero, their energies agreed within 0.13 meV per atom in nine of ten, but about one magnetic run in fifty ended in another state."}, "notes": ["The moments are spins alone, and a site's is that within a sphere whose radius is about 0.4 of its atom's shortest bond.", "A label such as Y1 counts that element's sites, in the structure's order.", "Moments that are too large can reverse the polarisation's sign, as they do in iron.", "r²SCAN puts the magnetic metals Cr, Fe and Co too low in energy beside many of their compounds, so one that has been made can seem unstable, most of all where that element is among its competing phases.", "In our tests r²SCAN made most magnetic metals' net moments too large, a few by over half. A weak moment can be several times too large, and even a large one may not be real."], "caution": "Some of these results are doubtful; see the notes after them.", "structure": {"cell": {"a": 5.085, "c": 23.713}, "sites": [["Y", "3a", 0, 0, 0], ["Y", "6c", 0, 0, 0.142], ["Fe", "3b", 0, 0, 0.5], ["Co", "6c", 0, 0, 0.3303], ["Co", "18h", 0.1691, 0.8309, 0.2528]], "relaxed_in": "r²SCAN", "starting_structure": "a calculated one from the Open Quantum Materials Database"}, "values": {"magnetic_order": "ferromagnetic", "kind_of_order_is_decided_in_this_method": true, "net_moment_μB_per_formula_unit": 13.1, "magnetisation_T": 0.86, "site_moments_μB": {"Y1": -0.27, "Y2": -0.36, "Fe": 2.69, "Co1": 1.9, "Co2": 1.69}, "spin_polarisation_at_fermi_level_percent": -59, "list_of_orders": [{"order": "parallel spins", "energy_meV_per_magnetic_atom": 0}, {"order": "spins opposed in none of the Co1–Co2 pairs at 2.37 Å, all at 2.45 Å and none of the Co2–Fe pairs at 2.50 Å", "energy_meV_per_magnetic_atom": 77}, {"order": "spins opposed in 1/3 of the Co1–Co2 pairs at 2.37 Å, none at 2.45 Å and none of the Co2–Fe pairs at 2.50 Å", "energy_meV_per_magnetic_atom": 87}, {"order": "Co opposed to Fe (spins opposed in none of the Co1–Co2 pairs at 2.37 Å, none at 2.45 Å and all of the Co2–Fe pairs at 2.50 Å)", "energy_meV_per_magnetic_atom": 155}, {"order": "spins opposed in all of the Co1–Co2 pairs at 2.37 Å, none at 2.45 Å and all of the Co2–Fe pairs at 2.50 Å", "energy_meV_per_magnetic_atom": 252}]}, "ground_state": {"method": "r²SCAN", "program": "dft", "energy_above_hull_meV_per_atom": 60}, "notes_on_the_results": {"notes": ["By their coarse meshes of k-points, the list's energies can be several meV off.", "The polarisation is averaged over about 0.1 eV, and is negative since it favours the minority spin.", "The opposed moments on Y are too small to count in the order's name, and over 0.5 μB they would make it ferrimagnetic.", "This is the lowest state found from 15 collinear starts. The list's distances and energies, per Fe or Co atom, are from rougher runs with fewer k-points, on the structure relaxed from parallel spins. With the two compared states relaxed and with the full k-points, the best other state lies 64 meV per Fe or Co atom higher. The list leaves out further states, from +117 up."]}}